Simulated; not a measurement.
{"material": "amorphous Hf₀.₈Y₀.₂O₁.₉ on SiGe", "family": "amorphous insulators on silicon, germanium and other cubic channels", "design": {"channel": "SiGe", "host": "Hf", "guest": "Y", "share": 0.2, "nitrogen": 0}, "what": "one cell of amorphous Hf₀.₈Y₀.₂O₁.₉", "formula": "Hf24Y6O57", "method": "Quenched from the melt with the learned potential PET-MAD, which also gave the vibrations, and relaxed with its cell in r²SCAN (our DFT code). The gap with vibrations is from one snapshot, so its difference from the gap at rest is noisy. A gap is at Γ. It passes over one filled level for every 20 anions, and up to as many empty ones that are spread over fewer than ten atoms. The optical permittivity is from r²SCAN in VASP.", "check_against_measurements": {"summary": "This method failed its check, against internal photoemission from one group on 12 channels and photoemission from seven groups on silicon. Between channels, a change in the insulator's conduction edge over the channel's valence edge was 0.68 eV off (root mean square), where 0.5 was allowed and predicting no change gives 0.70. A change of insulator was 0.69 eV off for electrons, against 0.64, and 0.87 for holes, against 0.92. Without silica, both were about twice as far off as predicting no change. Against internal photoemission, the conduction edges of insulators other than silica lay 0.5 eV too low on silicon, on average, and 0.5 eV too high on germanium. Barriers for holes were 0.7 eV too high on average, and Al₂O₃'s and HfO₂'s on silicon 0.9 to 2.3 eV too high. Nine of the alloy channels weren't compared, SiGe among them. The channel's gap, which the barrier for electrons subtracts, is unchecked, as are the density, the permittivity and the bonds.", "properties": {}}, "caveats": ["By our own rule, a cell is partly crystallised if its cations' strongest Bragg peak is over half a perfect crystal's. Glassy ones have 0.15 to 0.4 of it, and some lie between.", "The hybrid's gaps of these glasses can miss those of real films by about 2 eV either way. Silica's is 9.9 eV against a measured 8.9 (Afanas'ev and Stesmans, 2000)."], "quench_ps": 13.8, "partly_crystallised": true, "density_g_cm3": 7.995, "optical_permittivity_zz": 3.971, "gap_ev": {"r2scan": 4.465, "hse06": 5.541, "dielectric_dependent_pbe0": 6.314, "dielectric_dependent_pbe0_with_vibrations": 6.134}, "cations": {"Hf": {"anions_around": 6.5, "median_bond_angstrom": 2.121}, "Y": {"anions_around": 7.0, "median_bond_angstrom": 2.359}}, "largest_force_left_ev_angstrom": 0.023, "structure_from_learned_potential": {"lattice_angstrom": [[10.636, 0.0, 0.0], [0.0, 10.636, 0.0], [0.0, 0.0, 10.636]], "sites_fractional": [["Hf", 0.5093, 0.167, 0.7925], ["O", 0.4412, 0.6557, 0.3405], ["O", 0.3438, 0.0669, 0.0848], ["Hf", 0.5556, 0.8284, 0.3255], ["O", 0.5084, 0.2279, 0.0131], ["O", 0.4073, 0.5951, 0.755], ["O", 0.2221, 0.7069, 0.9199], ["O", 0.6083, 0.9058, 0.1616], ["Hf", 0.2728, 0.0506, 0.2659], ["O", 0.8951, 0.4808, 0.1207], ["O", 0.9991, 0.7159, 0.3829], ["Y", 0.2533, 0.7383, 0.3962], ["Hf", 0.984, 0.8778, 0.2674], ["O", 0.644, 0.4474, 0.0963], ["Y", 0.5404, 0.1778, 0.4498], ["O", 0.899, 0.2464, 0.0282], ["O", 0.6292, 0.742, 0.4846], ["Hf", 0.9931, 0.4129, 0.9543], ["Hf", 0.7539, 0.0399, 0.2575], ["O", 0.8981, 0.5098, 0.3673], ["Hf", 0.2782, 0.3321, 0.3674], ["Hf", 0.2577, 0.7111, 0.7196], ["O", 0.8938, 0.9814, 0.1234], ["O", 0.1284, 0.264, 0.9491], ["O", 0.1279, 0.9614, 0.1692], ["Hf", 0.7895, 0.6715, 0.4105], ["O", 0.1542, 0.4791, 0.3584], ["O", 0.1208, 0.4865, 0.0772], ["O", 0.8522, 0.8508, 0.8207], ["Hf", 0.5135, 0.5354, 0.8944], ["O", 0.8627, 0.7, 0.5957], ["O", 0.1109, 0.8368, 0.7343], ["Hf", 0.728, 0.3771, 0.721], ["O", 0.3326, 0.2105, 0.8432], ["O", 0.5325, 0.0008, 0.8735], ["Y", 0.8899, 0.052, 0.7816], ["O", 0.6511, 0.5574, 0.7099], ["Hf", 0.0121, 0.8164, 0.5748], ["O", 0.1148, 0.9116, 0.435], ["O", 0.7238, 0.1905, 0.8155], ["O", 0.0731, 0.4279, 0.7747], ["Hf", 0.525, 0.0341, 0.0511], ["Hf", 0.7926, 0.3578, 0.4315], ["O", 0.8002, 0.8501, 0.3322], ["O", 0.9357, 0.7239, 0.138], ["Hf", 0.7991, 0.6773, 0.7819], ["O", 0.9658, 0.282, 0.4595], ["O", 0.3741, 0.8979, 0.3204], ["Hf", 0.2782, 0.5941, 0.0609], ["O", 0.6736, 0.6632, 0.234], ["O", 0.6125, 0.9997, 0.3871], ["O", 0.8572, 0.4438, 0.6093], ["O", 0.5651, 0.3636, 0.8334], ["O", 0.9217, 0.9801, 0.5897], ["O", 0.188, 0.6871, 0.2033], ["O", 0.3554, 0.4158, 0.1904], ["O", 0.0374, 0.0191, 0.9188], ["Y", 0.0514, 0.4661, 0.5496], ["Hf", 0.7028, 0.2871, 0.0019], ["O", 0.4644, 0.6166, 0.0741], ["O", 0.3437, 0.4448, 0.9474], ["Hf", 0.1827, 0.2766, 0.7468], ["Hf", 0.5206, 0.5092, 0.2503], ["O", 0.9334, 0.0598, 0.3367], ["O", 0.661, 0.5046, 0.4068], ["Hf", 0.0332, 0.1124, 0.4909], ["Hf", 0.7723, 0.6147, 0.0817], ["O", 0.8073, 0.4185, 0.8897], ["O", 0.4029, 0.1887, 0.2989], ["Hf", 0.0319, 0.5657, 0.2344], ["O", 0.7203, 0.2225, 0.3249], ["O", 0.3647, 0.7546, 0.5747], ["O", 0.2019, 0.1511, 0.418], ["O", 0.9322, 0.624, 0.8993], ["O", 0.6705, 0.6602, 0.9275], ["Y", 0.5067, 0.5911, 0.5523], ["O", 0.6923, 0.1231, 0.0967], ["O", 0.1774, 0.2172, 0.1799], ["O", 0.1429, 0.6516, 0.5829], ["Hf", 0.3137, 0.2732, 0.0407], ["Y", 0.0323, 0.8123, 0.9448], ["Hf", 0.0342, 0.1173, 0.0746], ["O", 0.4406, 0.4123, 0.4223], ["O", 0.2238, 0.3481, 0.5738], ["O", 0.4615, 0.1319, 0.6254], ["O", 0.6736, 0.2864, 0.5668], ["O", 0.0521, 0.1612, 0.6843]]}, "structure_after_r2scan": {"lattice_angstrom": [[10.776, -0.003, 0.068], [-0.003, 10.624, -0.191], [0.068, -0.191, 10.397]], "sites_fractional": [["Hf", 0.5109, 0.1674, 0.784], ["O", 0.4432, 0.6585, 0.346], ["O", 0.351, 0.0603, 0.0789], ["Hf", 0.5577, 0.8289, 0.3213], ["O", 0.5157, 0.2222, 0.0106], ["O", 0.4012, 0.6, 0.7583], ["O", 0.2104, 0.7081, 0.9264], ["O", 0.608, 0.8983, 0.1519], ["Hf", 0.2786, 0.0466, 0.2617], ["O", 0.8953, 0.4701, 0.1261], ["O", 0.9947, 0.7168, 0.3893], ["Y", 0.2584, 0.7455, 0.4031], ["Hf", 0.9888, 0.8711, 0.2676], ["O", 0.6407, 0.4455, 0.0962], ["Y", 0.5455, 0.1851, 0.4408], ["O", 0.9013, 0.2323, 0.0205], ["O", 0.6288, 0.7495, 0.486], ["Hf", 0.9943, 0.3994, 0.9587], ["Hf", 0.7604, 0.0338, 0.2489], ["O", 0.8994, 0.5112, 0.376], ["Hf", 0.2801, 0.3316, 0.3707], ["Hf", 0.2516, 0.7155, 0.7257], ["O", 0.9022, 0.9622, 0.1119], ["O", 0.1313, 0.2607, 0.9517], ["O", 0.1318, 0.957, 0.1665], ["Hf", 0.7867, 0.6746, 0.4098], ["O", 0.151, 0.4703, 0.3587], ["O", 0.1177, 0.4849, 0.0768], ["O", 0.8429, 0.8706, 0.8262], ["Hf", 0.5066, 0.5349, 0.8936], ["O", 0.8566, 0.7065, 0.6004], ["O", 0.1024, 0.8367, 0.7412], ["Hf", 0.7253, 0.3844, 0.7247], ["O", 0.3358, 0.2033, 0.8427], ["O", 0.5351, 0.9973, 0.857], ["Y", 0.8948, 0.0653, 0.7892], ["O", 0.6464, 0.5617, 0.7111], ["Hf", 0.0076, 0.8178, 0.5784], ["O", 0.1131, 0.9129, 0.4371], ["O", 0.721, 0.1962, 0.8166], ["O", 0.0747, 0.4291, 0.7816], ["Hf", 0.53, 0.026, 0.0401], ["Hf", 0.7963, 0.3586, 0.4306], ["O", 0.8058, 0.8531, 0.3321], ["O", 0.9382, 0.7132, 0.1431], ["Hf", 0.7797, 0.7006, 0.7858], ["O", 0.9657, 0.2806, 0.4593], ["O", 0.3778, 0.8984, 0.321], ["Hf", 0.2704, 0.5939, 0.0598], ["O", 0.6768, 0.6638, 0.2315], ["O", 0.6175, 0.0036, 0.379], ["O", 0.858, 0.445, 0.6154], ["O", 0.5543, 0.3649, 0.8201], ["O", 0.923, 0.9857, 0.591], ["O", 0.1857, 0.6847, 0.2133], ["O", 0.3571, 0.4114, 0.1903], ["O", 0.046, 0.0219, 0.9172], ["Y", 0.0505, 0.4654, 0.5561], ["Hf", 0.7064, 0.2792, 0.0073], ["O", 0.4546, 0.6147, 0.0781], ["O", 0.338, 0.4399, 0.9434], ["Hf", 0.1916, 0.2806, 0.7498], ["Hf", 0.5193, 0.509, 0.2495], ["O", 0.9404, 0.0626, 0.3233], ["O", 0.663, 0.5057, 0.4064], ["Hf", 0.0353, 0.1122, 0.4891], ["Hf", 0.7762, 0.6033, 0.0732], ["O", 0.8059, 0.4171, 0.9002], ["O", 0.4042, 0.1884, 0.2948], ["Hf", 0.0308, 0.5617, 0.2412], ["O", 0.7289, 0.2229, 0.3126], ["O", 0.3631, 0.7641, 0.5853], ["O", 0.203, 0.1501, 0.4169], ["O", 0.9055, 0.6396, 0.9011], ["O", 0.6587, 0.6617, 0.9349], ["Y", 0.5057, 0.5974, 0.5545], ["O", 0.6989, 0.1077, 0.0838], ["O", 0.1839, 0.2129, 0.1796], ["O", 0.1436, 0.6536, 0.5816], ["Hf", 0.3201, 0.2685, 0.0417], ["Y", 0.0187, 0.8202, 0.9517], ["Hf", 0.0393, 0.1134, 0.0808], ["O", 0.4432, 0.415, 0.4233], ["O", 0.2276, 0.3536, 0.5757], ["O", 0.4577, 0.1392, 0.6132], ["O", 0.6801, 0.2846, 0.5659], ["O", 0.0604, 0.1674, 0.6845]]}, "run_times": ["r²SCAN and HSE06 on the channel's crystal in our DFT code (8 atoms): 40 s on 16 vCPUs (AMD EPYC).", "melt, quench and vibrations of the glass with PET-MAD, 6 runs (87 atoms): 1,227 to 1,283 s each on 4 vCPUs (AMD EPYC).", "r²SCAN relaxation of the glass in our DFT code, 6 runs (87 atoms): 89 to 566 s each on 16 vCPUs (AMD EPYC, Intel Xeon).", "levels of the glass in our DFT code, once with HSE06 and twice with dielectric-dependent PBE0, 6 runs (87 atoms): 328 to 394 s each on 16 vCPUs (AMD EPYC).", "melt and quench of the insulator on the channel with PET-MAD, 10 runs (220 atoms): 454 to 1,234 s each on 16 vCPUs (AMD EPYC, Intel Xeon).", "r²SCAN relaxation of the stack in our DFT code, 10 runs (220 atoms): 200 to 458 s each on 16 vCPUs (AMD EPYC)."]}